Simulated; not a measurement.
{"formula": "C18H14Cl2OTi", "space_group": "P-1", "property": "band gap", "method": {"name": "HSE06, without phonons or spin–orbit coupling, but for the values that name the coupling", "program": "dft", "known_error": ""}, "notes": ["Coordinates of k are in the reciprocal axes of the conventional cell."], "structure": {"cell": {"a": 7.007, "b": 9.516, "c": 12.164, "alpha": 74.92, "beta": 81.36, "gamma": 86.77}, "sites": [["Ti", "2i", 0.087, 0.4584, 0.2252], ["H", "2i", 0.0211, 0.0863, 0.8212], ["H", "2i", 0.0028, 0.3941, 0.5816], ["H", "2i", 0.0069, 1.0047, 0.3309], ["H", "2i", 0.1569, 0.3293, 0.9237], ["H", "2i", 0.17, 0.0585, 0.024], ["H", "2i", 0.1844, 0.029, 0.4854], ["H", "2i", 0.2384, 0.61, 0.5766], ["H", "2i", 0.3376, 0.5673, 0.7872], ["H", "2i", 0.3861, 0.0836, 0.8395], ["H", "2i", 0.4088, 0.672, 0.2603], ["H", "2i", 0.417, 0.3061, 0.5841], ["H", "2i", 0.4715, 0.8707, 0.5302], ["H", "2i", 0.4453, 0.1346, 0.2071], ["H", "2i", 0.4967, 0.6222, 0.9304], ["C", "2i", 0.045, 0.3133, 0.7648], ["C", "2i", 0.0708, 0.4064, 0.6523], ["C", "2i", 0.0786, 0.8198, 0.1937], ["C", "2i", 0.1326, 0.9359, 0.3501], ["C", "2i", 0.1541, 0.3709, 0.8322], ["C", "2i", 0.1953, 0.5199, 0.6498], ["C", "2i", 0.1941, 0.8362, 0.2856], ["C", "2i", 0.2048, 0.828, 0.0795], ["C", "2i", 0.2327, 0.9494, 0.4373], ["C", "2i", 0.2482, 0.4969, 0.7606], ["C", "2i", 0.2393, 0.9629, 0.0015], ["C", "2i", 0.2966, 0.7055, 0.0501], ["C", "2i", 0.3579, 0.7499, 0.3097], ["C", "2i", 0.361, 0.9772, 0.8982], ["C", "2i", 0.3947, 0.8622, 0.4614], ["C", "2i", 0.4247, 0.7193, 0.9484], ["C", "2i", 0.4558, 0.855, 0.8721], ["C", "2i", 0.4573, 0.7626, 0.3971], ["O", "2i", 0.2633, 0.57, 0.1192], ["Cl", "2i", 0.0314, 0.2758, 0.1483], ["Cl", "2i", 0.2602, 0.3485, 0.3674]], "relaxed_in": "r²SCAN+rVV10", "starting_structure": "a measured one from the Crystallography Open Database"}, "values": {"band_gap_eV": 3.23, "gap_type": "indirect, but nearly direct", "valence_top_at": "Γ", "conduction_bottom_at": "zone-boundary point k = (0.5, 0.5, 0.5)", "least_direct_gap_eV": 3.25, "least_direct_gap_at": "zone-boundary point k = (0, 0, 0.5)", "band_gap_with_spin_orbit_eV": 3.23}, "ground_state": {"method": "r²SCAN+rVV10", "program": "dft", "energy_above_hull_meV_per_atom": 168, "band_gap_eV": 2.38, "magnetic_order": "none"}, "notes_on_the_results": {"notes": ["Spin–orbit coupling doesn't change the gap in r²SCAN on this structure, and so is taken not to change HSE06's.", "The remaining notes are on the crystal's structure and ground state.", "Its volume ends 5% smaller than in the measured structure from which it began. The calculation leaves out thermal and zero-point expansion."]}, "run_times": {"this_property": ["HSE06 single point with band energies (72 atoms, 12 k-points, bands at 6 k-points): 39 s on 32 vCPUs (AMD EPYC).", "r²SCAN single point, 2 runs (72 atoms): 14 s (18 k-points) and 50 s (60 k-points) on 16 vCPUs (Intel Xeon).", "r²SCAN single point with band energies, 2 runs (72 atoms, 18 k-points): 46 s (bands at 47 k-points) and 53 s (bands at 84 k-points) on 16 vCPUs (Intel Xeon).", "r²SCAN+SOC single point with band energies (72 atoms, 18 k-points, with a search for the band edges over many further k-points): 76 s on 16 vCPUs (Intel Xeon).", "Together these used 85 vCPU-minutes.", "Of these, the runs added for a study of the band edges with spin–orbit coupling (methods run: r²SCAN, r²SCAN+SOC) used 64 vCPU-minutes.", "A calculation may also rest on runs that weren't added for it."]}}